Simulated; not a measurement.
{"material": "monolayer MoSSe (Se side down) on Mg(10-10)", "family": "contacts to monolayer semiconductors", "design": {"channel": "Se-down-MoSSe", "contact": "Mg", "face": "(10-10)"}, "system": "monolayer MoSSe (Se side down) on Mg(10-10)", "channel": "MoSSe (Se side down)", "contact": "Mg", "contact_structure": "hcp", "contact_face": "(10-10)", "method": "One unstrained sheet on a slab of the contact, relaxed in r²SCAN+rVV10 by our DFT code, with 0.1 eV of Gaussian smearing, from a structure that the learned potential PET-MAD had chosen and relaxed. The Fermi level and the electrostatic potential are from r²SCAN+rVV10 single points in our DFT code. The work of separation is from r²SCAN+rVV10 single points on the whole and its two parts, in our DFT code. The free sheet's HSE06 band edges, from our DFT code, with corrections for spin–orbit coupling and the k-mesh from r²SCAN+rVV10 in VASP 6.6.1 (our patched build), are placed by the electrostatic potential at the sheet's innermost atoms. The values are the cells' weighted mean. The sheet can shift the work function even of this contact's underside, so that is taken from a single point on each bare slab, with the contact's atoms left in place, in r²SCAN+rVV10 in our DFT code. The change in the vacuum level is counted from that bare underside too, so it includes any change that the sheet makes by moving the contact's top atoms.", "check_against_measurements": {"summary": "Against published spectra of 18 monolayers on clean conductors (such as those of Bruix et al.), hole barriers were 0.20 eV off (root mean square, and 0.64 at worst), and the change from one channel to another 0.13 eV off, while three monolayer transistors' electron barriers (Xing et al. and Liu et al.) were 0.16 to 0.63 eV under the calculated ones. The change from one contact to another is much less sure: in those spectra it was 0.23 eV off, no better than predicting no change (0.20), and in devices, mostly of thicker flakes that were calculated as one sheet, it was 0.34 eV off against 0.42, a gain that rests on one laboratory's series, with only 5 of 14 large calculated changes measured at half their size or more. One more measured contact gave no result, as its relaxation didn't settle. A later comparison, with one spectrum each of MoSSe, WSSe, PtTe₂, phosphorene, arsenene and PbI₂ (such as that of Sakano et al.), was worse: their hole barriers were 0.38 eV off (0.73 for phosphorene), and a change of channel 0.41 eV, against 0.73 for predicting none. Beyond those, only the dichalcogenides of Mo and W, PtSe₂, InSe and GaSe were compared. The other properties, the metallic compounds and most of the other contacts weren't.", "properties": {"electron barrier": {"bar": "missed, with an error of 0.23 eV in a change of contact in spectra, against 0.20 for predicting no change, though it met the bar in devices and, over all the spectra, for a change of channel", "least_change_taken_as_resolved": "0.45 eV"}, "hole barrier": {"bar": "missed, with an error of 0.23 eV in a change of contact in spectra, against 0.20 for predicting no change, though it met the bar in devices and, over all the spectra, for a change of channel", "least_change_taken_as_resolved": "0.45 eV"}}, "failed": {"a barrier's change between two contacts, against spectra": "an error in a change of 0.23 eV, against a bar of 0.40 and 0.20 for predicting no change, though it beat that against devices"}}, "limits": "This is an ideal, clean and static contact to an undoped sheet, unlike a metal that is evaporated straight onto one. The free sheet's edges are moved rigidly, which leaves out the contact's screening of the gap and the mixing of their states. Barriers read from transistors can be far lower. Only pure Fe, Co and Ni have spin, and no charge density wave is looked for, though a contact's free top layer can relax into one. A thin slab's work function and the change in its vacuum level swing with its thickness, and the sheet can settle differently on each slab. Here the two slabs' changes are 0.01 eV apart (0.4% of the work function).", "notes": ["its edges are moved with the potential at its middle, so once carriers enter a band that lies on one side, the barriers can be off by about 0.3 eV"], "caution": "Some of these results are doubtful; see the notes after them.", "definitions": "The electron barrier is the sheet's conduction edge less the Fermi level, and the hole barrier the Fermi level less its valence edge. The spacing is between the two facing planes of atoms. The work of separation parts the two without letting either relax.", "free_sheet": {"structure": "Janus 2H", "lattice_A": [3.237, 3.237], "ionisation_energy_eV": 5.588, "electron_affinity_eV": 3.641}, "values": {"electron_barrier_eV": 0.567, "hole_barrier_eV": 1.381, "work_function_of_slab_underside_eV": 3.626, "vacuum_level_change_on_adding_sheet_eV": 1.324, "rigid_work_of_separation_J_per_m2": 0.547, "spacing_between_outer_planes_A": 2.65}, "cells": [{"contact_thickness": "8 planes", "contact_strains": [0.0376, -0.037], "area_A2": 81.65, "weight": 0.5, "values": {"electron_barrier_eV": 0.577, "hole_barrier_eV": 1.37, "work_function_of_slab_underside_eV": 3.63, "vacuum_level_change_on_adding_sheet_eV": 1.331, "rigid_work_of_separation_J_per_m2": 0.531, "spacing_between_outer_planes_A": 2.66}, "largest_force_eV_per_A": 0.011, "structure_from_learned_potential": {"cell_A": [[3.237, 0.0, 0.0], [-1.618, 25.227, 0.0], [0.0, 0.0, 28.978]], "symbols": ["Mo", "S", "Se", "Mo", "S", "Se", "Mo", "S", "Se", "Mo", "S", "Se", "Mo", "S", "Se", "Mo", "S", "Se", "Mo", "S", "Se", "Mo", "S", "Se", "Mo", "S", "Se", "Mg", "Mg", "Mg", "Mg", "Mg", "Mg", "Mg", "Mg", "Mg", "Mg", "Mg", "Mg", "Mg", "Mg", "Mg", "Mg", "Mg", "Mg", "Mg", "Mg", "Mg", "Mg", "Mg", "Mg", "Mg", "Mg", "Mg", "Mg", "Mg", "Mg", "Mg", "Mg", "Mg", "Mg", "Mg", "Mg", "Mg", "Mg", "Mg", "Mg"], "positions_A": [[1.082, -0.167, 20.373], [1.077, 1.676, 21.932], [1.075, 1.702, 18.694], [2.696, 2.608, 20.398], [2.696, 4.477, 21.944], [2.699, 4.51, 18.752], [1.079, 5.445, 20.424], [1.072, 7.288, 21.978], [1.074, 7.303, 18.736], [2.69, 8.21, 20.436], [2.685, 10.093, 21.967], [2.687, 10.092, 18.779], [1.067, 11.044, 20.438], [1.062, 12.903, 21.973], [1.063, 12.889, 18.734], [2.68, 13.814, 20.423], [2.68, 15.709, 21.937], [2.679, 15.675, 18.739], [1.064, 16.638, 20.398], [1.066, 18.511, 21.922], [1.066, 18.493, 18.691], [2.685, 19.432, 20.376], [2.686, 21.311, 21.898], [2.681, 21.289, 18.677], [1.07, 22.233, 20.358], [1.079, 24.102, 21.898], [1.08, 24.129, 18.688], [-1.279, 20.227, 16.053], [-0.944, 15.193, 16.004], [-0.637, 10.095, 16.003], [-0.343, 4.998, 16.004], [-0.02, -0.042, 16.046], [0.505, 17.699, 15.156], [0.831, 12.637, 15.206], [1.126, 7.55, 15.211], [1.431, 2.489, 15.162], [0.152, 22.707, 15.115], [0.324, 20.182, 13.312], [0.647, 15.136, 13.312], [0.971, 10.091, 13.312], [1.295, 5.046, 13.312], [1.618, 0.0, 13.312], [2.104, 17.659, 12.44], [2.428, 12.614, 12.44], [2.751, 7.568, 12.44], [3.075, 2.523, 12.44], [1.78, 22.704, 12.44], [1.942, 20.182, 10.551], [2.266, 15.136, 10.551], [2.589, 10.091, 10.551], [2.913, 5.046, 10.551], [3.237, 0.0, 10.551], [0.486, 17.659, 9.708], [0.809, 12.614, 9.708], [1.133, 7.568, 9.708], [1.456, 2.523, 9.708], [0.162, 22.704, 9.708], [0.324, 20.182, 7.786], [0.647, 15.136, 7.786], [0.971, 10.091, 7.786], [1.295, 5.046, 7.786], [1.618, 0.0, 7.786], [2.104, 17.659, 7.0], [2.428, 12.614, 7.0], [2.751, 7.568, 7.0], [3.075, 2.523, 7.0], [1.78, 22.704, 7.0]]}, "structure_after_dft": {"cell_A": [[3.237, 0.0, 0.0], [-1.618, 25.227, 0.0], [0.0, 0.0, 28.978]], "symbols": ["Mo", "S", "Se", "Mo", "S", "Se", "Mo", "S", "Se", "Mo", "S", "Se", "Mo", "S", "Se", "Mo", "S", "Se", "Mo", "S", "Se", "Mo", "S", "Se", "Mo", "S", "Se", "Mg", "Mg", "Mg", "Mg", "Mg", "Mg", "Mg", "Mg", "Mg", "Mg", "Mg", "Mg", "Mg", "Mg", "Mg", "Mg", "Mg", "Mg", "Mg", "Mg", "Mg", "Mg", "Mg", "Mg", "Mg", "Mg", "Mg", "Mg", "Mg", "Mg", "Mg", "Mg", "Mg", "Mg", "Mg", "Mg", "Mg", "Mg", "Mg", "Mg"], "positions_A": [[1.085, -0.163, 20.386], [1.081, 1.68, 21.932], [1.079, 1.717, 18.688], [2.699, 2.624, 20.419], [2.699, 4.48, 21.963], [2.7, 4.527, 18.751], [1.08, 5.444, 20.46], [1.072, 7.292, 22.001], [1.071, 7.314, 18.759], [2.688, 8.225, 20.478], [2.68, 10.104, 21.997], [2.68, 10.1, 18.786], [1.06, 11.044, 20.478], [1.055, 12.916, 21.99], [1.054, 12.89, 18.749], [2.672, 13.826, 20.454], [2.67, 15.727, 21.944], [2.667, 15.678, 18.73], [1.052, 16.646, 20.414], [1.061, 18.527, 21.913], [1.06, 18.498, 18.672], [2.681, 19.44, 20.379], [2.683, 21.322, 21.883], [2.677, 21.3, 18.651], [1.066, 22.248, 20.361], [1.082, 24.108, 21.894], [1.083, 24.146, 18.668], [-1.28, 20.219, 16.093], [-0.934, 15.197, 16.034], [-0.634, 10.091, 16.037], [-0.346, 4.985, 16.04], [-0.027, -0.052, 16.082], [0.524, 17.702, 15.168], [0.841, 12.638, 15.227], [1.123, 7.545, 15.231], [1.418, 2.476, 15.184], [0.153, 22.698, 15.122], [0.324, 20.182, 13.314], [0.647, 15.136, 13.314], [0.971, 10.091, 13.314], [1.295, 5.046, 13.314], [1.618, 0.0, 13.314], [2.104, 17.659, 12.453], [2.428, 12.614, 12.453], [2.751, 7.568, 12.453], [3.075, 2.523, 12.453], [1.78, 22.704, 12.453], [1.942, 20.182, 10.522], [2.266, 15.136, 10.522], [2.589, 10.091, 10.522], [2.913, 5.046, 10.522], [3.237, 0.0, 10.522], [0.486, 17.659, 9.706], [0.809, 12.614, 9.706], [1.133, 7.568, 9.706], [1.456, 2.523, 9.706], [0.162, 22.704, 9.706], [0.324, 20.182, 7.768], [0.647, 15.136, 7.768], [0.971, 10.091, 7.768], [1.295, 5.046, 7.768], [1.618, 0.0, 7.768], [2.104, 17.659, 6.986], [2.428, 12.614, 6.986], [2.751, 7.568, 6.986], [3.075, 2.523, 6.986], [1.78, 22.704, 6.986]]}}, {"contact_thickness": "10 planes", "contact_strains": [0.0376, -0.037], "area_A2": 81.65, "weight": 0.5, "values": {"electron_barrier_eV": 0.556, "hole_barrier_eV": 1.391, "work_function_of_slab_underside_eV": 3.622, "vacuum_level_change_on_adding_sheet_eV": 1.317, "rigid_work_of_separation_J_per_m2": 0.563, "spacing_between_outer_planes_A": 2.639}, "largest_force_eV_per_A": 0.01, "structure_from_learned_potential": {"cell_A": [[3.237, 0.0, 0.0], [-1.618, 25.227, 0.0], [0.0, 0.0, 31.731]], "symbols": ["Mo", "S", "Se", "Mo", "S", "Se", "Mo", "S", "Se", "Mo", "S", "Se", "Mo", "S", "Se", "Mo", "S", "Se", "Mo", "S", "Se", "Mo", "S", "Se", "Mo", "S", "Se", "Mg", "Mg", "Mg", "Mg", "Mg", "Mg", "Mg", "Mg", "Mg", "Mg", "Mg", "Mg", "Mg", "Mg", "Mg", "Mg", "Mg", "Mg", "Mg", "Mg", "Mg", "Mg", "Mg", "Mg", "Mg", "Mg", "Mg", "Mg", "Mg", "Mg", "Mg", "Mg", "Mg", "Mg", "Mg", "Mg", "Mg", "Mg", "Mg", "Mg", "Mg", "Mg", "Mg", "Mg", "Mg", "Mg", "Mg", "Mg", "Mg", "Mg"], "positions_A": [[1.079, -0.164, 23.125], [1.074, 1.679, 24.684], [1.072, 1.705, 21.447], [2.693, 2.61, 23.15], [2.694, 4.48, 24.697], [2.696, 4.513, 21.506], [1.077, 5.448, 23.177], [1.07, 7.291, 24.731], [1.072, 7.306, 21.489], [2.688, 8.212, 23.19], [2.683, 10.096, 24.721], [2.685, 10.095, 21.533], [1.064, 11.047, 23.191], [1.06, 12.906, 24.726], [1.06, 12.891, 21.486], [2.678, 13.817, 23.176], [2.678, 15.712, 24.69], [2.677, 15.678, 21.492], [1.061, 16.642, 23.15], [1.062, 18.514, 24.675], [1.063, 18.496, 21.443], [2.682, 19.435, 23.128], [2.683, 21.314, 24.65], [2.678, 21.292, 21.429], [1.067, 22.236, 23.11], [1.076, 24.104, 24.65], [1.078, 24.132, 21.44], [-1.277, 20.226, 18.808], [-0.942, 15.194, 18.76], [-0.637, 10.096, 18.76], [-0.345, 4.996, 18.76], [-0.02, -0.044, 18.799], [0.508, 17.699, 17.899], [0.831, 12.637, 17.95], [1.122, 7.55, 17.955], [1.427, 2.488, 17.906], [0.152, 22.706, 17.858], [0.324, 20.182, 16.072], [0.647, 15.136, 16.072], [0.971, 10.091, 16.072], [1.295, 5.046, 16.072], [1.618, 0.0, 16.072], [2.104, 17.659, 15.178], [2.428, 12.614, 15.178], [2.751, 7.568, 15.178], [3.075, 2.523, 15.178], [1.78, 22.704, 15.178], [1.942, 20.182, 13.312], [2.266, 15.136, 13.312], [2.589, 10.091, 13.312], [2.913, 5.046, 13.312], [3.237, 0.0, 13.312], [0.486, 17.659, 12.443], [0.809, 12.614, 12.443], [1.133, 7.568, 12.443], [1.456, 2.523, 12.443], [0.162, 22.704, 12.443], [0.324, 20.182, 10.56], [0.647, 15.136, 10.56], [0.971, 10.091, 10.56], [1.295, 5.046, 10.56], [1.618, 0.0, 10.56], [2.104, 17.659, 9.71], [2.428, 12.614, 9.71], [2.751, 7.568, 9.71], [3.075, 2.523, 9.71], [1.78, 22.704, 9.71], [1.942, 20.182, 7.793], [2.266, 15.136, 7.793], [2.589, 10.091, 7.793], [2.913, 5.046, 7.793], [3.237, 0.0, 7.793], [0.486, 17.659, 7.0], [0.809, 12.614, 7.0], [1.133, 7.568, 7.0], [1.456, 2.523, 7.0], [0.162, 22.704, 7.0]]}, "structure_after_dft": {"cell_A": [[3.237, 0.0, 0.0], [-1.618, 25.227, 0.0], [0.0, 0.0, 31.731]], "symbols": ["Mo", "S", "Se", "Mo", "S", "Se", "Mo", "S", "Se", "Mo", "S", "Se", "Mo", "S", "Se", "Mo", "S", "Se", "Mo", "S", "Se", "Mo", "S", "Se", "Mo", "S", "Se", "Mg", "Mg", "Mg", "Mg", "Mg", "Mg", "Mg", "Mg", "Mg", "Mg", "Mg", "Mg", "Mg", "Mg", "Mg", "Mg", "Mg", "Mg", "Mg", "Mg", "Mg", "Mg", "Mg", "Mg", "Mg", "Mg", "Mg", "Mg", "Mg", "Mg", "Mg", "Mg", "Mg", "Mg", "Mg", "Mg", "Mg", "Mg", "Mg", "Mg", "Mg", "Mg", "Mg", "Mg", "Mg", "Mg", "Mg", "Mg", "Mg", "Mg"], "positions_A": [[1.083, -0.162, 23.102], [1.08, 1.683, 24.647], [1.078, 1.719, 21.403], [2.698, 2.627, 23.134], [2.698, 4.483, 24.68], [2.699, 4.53, 21.468], [1.079, 5.447, 23.176], [1.07, 7.294, 24.718], [1.07, 7.317, 21.475], [2.687, 8.228, 23.195], [2.68, 10.107, 24.714], [2.678, 10.104, 21.504], [1.059, 11.048, 23.195], [1.054, 12.92, 24.707], [1.053, 12.893, 21.464], [2.671, 13.83, 23.17], [2.67, 15.73, 24.661], [2.667, 15.681, 21.447], [1.053, 16.649, 23.13], [1.061, 18.53, 24.629], [1.06, 18.502, 21.384], [2.68, 19.442, 23.094], [2.683, 21.325, 24.599], [2.677, 21.303, 21.367], [1.066, 22.252, 23.078], [1.081, 24.111, 24.611], [1.082, 24.15, 21.382], [-1.284, 20.216, 18.834], [-0.936, 15.196, 18.771], [-0.634, 10.092, 18.772], [-0.346, 4.987, 18.773], [-0.027, -0.049, 18.817], [0.523, 17.701, 17.924], [0.841, 12.639, 17.986], [1.123, 7.546, 17.991], [1.418, 2.478, 17.942], [0.151, 22.698, 17.878], [0.324, 20.182, 16.078], [0.647, 15.136, 16.078], [0.971, 10.091, 16.078], [1.295, 5.046, 16.078], [1.618, 0.0, 16.078], [2.104, 17.659, 15.199], [2.428, 12.614, 15.199], [2.751, 7.568, 15.199], [3.075, 2.523, 15.199], [1.78, 22.704, 15.199], [1.942, 20.182, 13.309], [2.266, 15.136, 13.309], [2.589, 10.091, 13.309], [2.913, 5.046, 13.309], [3.237, 0.0, 13.309], [0.486, 17.659, 12.474], [0.809, 12.614, 12.474], [1.133, 7.568, 12.474], [1.456, 2.523, 12.474], [0.162, 22.704, 12.474], [0.324, 20.182, 10.561], [0.647, 15.136, 10.561], [0.971, 10.091, 10.561], [1.295, 5.046, 10.561], [1.618, 0.0, 10.561], [2.104, 17.659, 9.748], [2.428, 12.614, 9.748], [2.751, 7.568, 9.748], [3.075, 2.523, 9.748], [1.78, 22.704, 9.748], [1.942, 20.182, 7.807], [2.266, 15.136, 7.807], [2.589, 10.091, 7.807], [2.913, 5.046, 7.807], [3.237, 0.0, 7.807], [0.486, 17.659, 7.052], [0.809, 12.614, 7.052], [1.133, 7.568, 7.052], [1.456, 2.523, 7.052], [0.162, 22.704, 7.052]]}}], "notes_on_the_results": {"notes": ["the sheet is polar, so its ionisation energy and affinity are those of the side that faces the contact; on the free sheet's far side the vacuum level differs from that side's by +0.74 eV, in r²SCAN+rVV10", "some of the sheet's atoms lie about a bond's length from the contact's, so mixed states may lie in its gap"]}, "run_times": ["starting structure from the learned potential PET-MAD, 2 runs (67 to 77 atoms): 57 to 59 s each on 16 vCPUs (AMD EPYC).", "r²SCAN+rVV10 relaxation in our DFT code, 2 runs (67 to 77 atoms): 491 to 1,067 s each on 16 vCPUs (AMD EPYC).", "r²SCAN+rVV10 single point in our DFT code (67 atoms): 126 s on 16 vCPUs (AMD EPYC).", "r²SCAN+rVV10 single points on the whole and its two parts in our DFT code, 2 runs (67 to 77 atoms): 316 to 627 s each on 16 vCPUs (AMD EPYC, Intel Xeon).", "r²SCAN+rVV10 single point in our DFT code (77 atoms): 134 s on 60 vCPUs (Intel Xeon).", "single point in r²SCAN+rVV10, in our DFT code, 2 runs (40 to 50 atoms): 27 to 148 s each on 16 vCPUs (AMD EPYC, Intel Xeon)."]}